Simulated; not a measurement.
{"formula": "MoSe2", "space_group": "P6_3/mmc", "property": "a dopant's or impurity's charge states, levels and formation energy", "of": {"defect": "Ru on Mo's site"}, "series": ["Guests on Mo's site in MoSe2 (P6_3/mmc)", "Ru on Mo's site in different crystals"], "results": {"r²SCAN+rVV10": {"method": {"name": "r²SCAN+rVV10 supercell at one k-point, searched from several starting structures in PBEsol, corrected for its size, and set against HSE06's band edges, with the energies of the states that are stable or nearly so from a larger supercell of 114 atoms at four k-points", "program": "VASP 6.6.1 for the supercells and the alignment of the band edges, and our DFT code for the host's permittivities, gap in HSE06 and competing phases, with our own scripts for the search, the relaxations and the size correction", "known_error": "As it's run here, against 33 measured levels of 4d and 5d metals on a site (21 in Si or Ge), this method was 0.18 eV off on average, or 14% of the gap (35% at worst), and mostly too high, where guessing mid-gap is 26% off. Any that it didn't find in the gap (5) count as at its edge. That passed our mark. The tests of the method as it's run here weren't blind: the calculation, and our rules for which values count, were refined after results on those cases had been seen, though nothing was fitted to them. Formation energies were checked only for 8 interstitial 3d metals in Si, and were 0.43 eV (16%) from measured ones on average, and mostly too low.", "formation_energies": "They are VASP's, all shifted by under 0.01 eV, which is our DFT code's difference from it on single points at a charge of 0, each with its own elements. That is because VASP's PAW files here are lighter."}, "values": {"host_band_gap_in_HSE06_eV": 1.39, "stable_charges": [2, 1, 0, -1], "transition_levels": [{"charges": "+2/+1", "above_valence_band_eV": 0.28, "below_conduction_band_eV": 1.12}, {"charges": "+1/0", "above_valence_band_eV": 0.66, "below_conduction_band_eV": 0.74}, {"charges": "0/-1", "above_valence_band_eV": 1.18, "below_conduction_band_eV": 0.22}], "formation_energy_with_fermi_level_at_valence_band_top_eV": {"+2": 0.77, "+1": 1.05, "0": 1.71, "-1": 2.88, "-2": 4.68}, "formation_energy_with_fermi_level_in_mid_gap_eV": 1.71, "growth_for_these_energies": {"favours_the_defect": "most", "chemical_potentials_from_elements_at_0_K_eV": {"Ru": -1.64, "Mo": -2.27}, "in_equilibrium_with": ["solid RuSe₂ from the Materials Project"]}, "unpaired_electrons": {"+2": 0, "+1": 1, "0": 0, "-1": 1}, "capture_of_a_carrier": {"check_of_the_relaxation_energy": {"method": "r²SCAN+rVV10 in VASP, on its own structures, corrected for each cell's size", "in_the_first_supercell_at_one_k_point_eV": 0.14, "in_114_atoms_with_four_k_points_eV": 0.16}, "charge_before": 1, "captures": "electron", "zero_phonon_line_eV": 0.74, "relaxation_energy_eV": 0.14, "mean_phonon_energy_meV": 20, "huang_rhys_factor": 7.0, "classical_barrier_to_nonradiative_capture_eV": 0.62, "emission_peak_if_radiative_eV": 0.59, "emission_width_at_300_K_eV": 0.21}}, "bader_charges": {"method": "Bader's partition of r²SCAN+rVV10's density in our DFT code, on VASP's structures and spins, in units of e. They are usually much smaller than formal charges.", "by_the_cell's_charge": {"+2": {"guest": 0.35, "atom_that_it_replaces": 1.07, "nearest_neighbours": [{"element": "Se", "count": 6, "mean_charge": -0.34, "in_the_perfect_crystal": -0.53}]}, "+1": {"guest": 0.36, "atom_that_it_replaces": 1.07, "nearest_neighbours": [{"element": "Se", "count": 6, "mean_charge": -0.38, "in_the_perfect_crystal": -0.53}]}, "0": {"guest": 0.33, "atom_that_it_replaces": 1.07, "nearest_neighbours": [{"element": "Se", "count": 6, "mean_charge": -0.41, "in_the_perfect_crystal": -0.53}]}, "−1": {"guest": 0.35, "atom_that_it_replaces": 1.07, "nearest_neighbours": [{"element": "Se", "count": 6, "mean_charge": -0.46, "in_the_perfect_crystal": -0.53}]}}}, "second_code": {"method": "Our DFT code repeated the stable states in r²SCAN+rVV10 as single points on VASP's structures and spins, with its own PAW files and its own energies of the elements. It then searched each for a lower electronic state, with the spin free and the atoms held. The structures, the band edges, any change in a larger supercell and any hydrogen-like estimate are taken from the first calculation, so those aren't checked.", "levels_above_valence_band": {"(+2/+1)": {"VASP_eV": 0.28, "dft_eV": 0.28, "difference_as_percent_of_the_gap": 0.4}, "(+1/0)": {"VASP_eV": 0.66, "dft_eV": 0.67, "difference_as_percent_of_the_gap": 0.6}, "(0/−1)": {"VASP_eV": 1.18, "dft_eV": 1.18, "difference_as_percent_of_the_gap": 0.5}}, "formation_energy_from_the_elements_in_mid_gap": {"VASP_eV": 2.33, "dft_eV": 2.33, "difference_as_percent": -0.1}, "search_by_charge": {"+2": "It found no state more than 0.05 eV lower.", "+1": "It found no state more than 0.05 eV lower.", "0": "It found no state more than 0.05 eV lower.", "−1": "It found no state more than 0.05 eV lower."}}, "g0w0": {"method": "Our DFT code ran G₀W₀ from r²SCAN, without spin–orbit coupling, on the host's own cell, with a k-mesh of 5×5×2, and on the defect's closed shells, with the supercell's 54 sites and one k-point. A closed shell's quasiparticle gives the level with the atoms held, and our own code corrects that for the cell's size, taking its charge as a point. It also adds the change that treating the layers as dielectric slabs makes to r²SCAN+rVV10's level in that cell. VASP's energy of the relaxation that follows is added where an electron leaves, and subtracted where one arrives. A level that takes several electrons at once is the mean of its steps. These levels weren't converged in the cell's size or checked against measurements, and a d or f level can depend strongly on the functional from which G₀W₀ starts.", "host's_gap_eV": 1.3, "levels": {"(+2/+1)": {"r²SCAN+rVV10's_level_as_percent_of_HSE06's_gap": 20, "G₀W₀'s_level_above_its_valence_band_eV": 0.16, "as_percent_of_its_gap": 12, "steps": [{"from_charge": 2, "to_charge": 1, "G₀W₀'s_level_with_the_atoms_held_eV": 0.27, "r²SCAN+rVV10's_relaxation_energy_eV": 0.13, "change_in_a_larger_supercell_eV": 0.02}]}, "(+1/0)": {"r²SCAN+rVV10's_level_as_percent_of_HSE06's_gap": 47, "G₀W₀'s_level_above_its_valence_band_eV": 0.59, "as_percent_of_its_gap": 46, "steps": [{"from_charge": 0, "to_charge": 1, "G₀W₀'s_level_with_the_atoms_held_eV": 0.39, "r²SCAN+rVV10's_relaxation_energy_eV": 0.18, "change_in_a_larger_supercell_eV": 0.02}]}, "(0/−1)": {"r²SCAN+rVV10's_level_as_percent_of_HSE06's_gap": 84, "G₀W₀'s_level_above_its_valence_band_eV": 1.16, "as_percent_of_its_gap": 89, "steps": [{"from_charge": 0, "to_charge": -1, "G₀W₀'s_level_with_the_atoms_held_eV": 1.28, "r²SCAN+rVV10's_relaxation_energy_eV": 0.06, "change_in_a_larger_supercell_eV": -0.06}]}}}}, "HSE06": {"method": {"name": "HSE06 supercell at one k-point, with the atoms relaxed from where r²SCAN+rVV10 left them after a search in PBEsol, and corrected for its size, with r²SCAN+rVV10's changes of energy in a larger supercell of 114 atoms at four k-points", "program": "Our DFT code, after the semilocal runs in VASP 6.6.1, with our own scripts for the search, the relaxations and the size correction", "known_error": "As it's run here, against 33 measured levels of 4d and 5d metals on a site (21 in Si or Ge), this method was 0.12 eV off on average, or 10% of the gap (32% at worst), and mostly too high, where guessing mid-gap is 26% off. Any that it didn't find in the gap (6) count as at its edge. That passed our mark. The tests of the method as it's run here weren't blind: the calculation, and our rules for which values count, were refined after results on those cases had been seen, though nothing was fitted to them."}, "values": {"host_band_gap_eV": 1.41, "stable_charges": [2, 1, 0, -1], "transition_levels": [{"charges": "+2/+1", "above_valence_band_eV": 0.15, "below_conduction_band_eV": 1.26}, {"charges": "+1/0", "above_valence_band_eV": 0.52, "below_conduction_band_eV": 0.9}, {"charges": "0/-1", "above_valence_band_eV": 1.06, "below_conduction_band_eV": 0.35}]}, "second_code": {"method": "For a random sample, VASP repeated this study in HSE06 with its own PAW files, from the same structures of r²SCAN's, which it relaxed. It shares the host's gap, the step from the supercell's k-point to the valence-band top, the permittivity and r²SCAN's changes in a larger supercell. It tried only the spins that r²SCAN had, and made no search for a lower state.", "levels_above_valence_band": {"(+2/+1)": {"dft_eV": 0.15, "VASP_eV": 0.15, "difference_as_percent_of_the_gap": -0.1}, "(+1/0)": {"dft_eV": 0.52, "VASP_eV": 0.52, "difference_as_percent_of_the_gap": -0.1}, "(0/−1)": {"dft_eV": 1.06, "VASP_eV": 1.07, "difference_as_percent_of_the_gap": 0.6}}, "formation_energy_from_the_elements_in_mid_gap": {"dft_eV": 2.04, "VASP_eV": 2.05, "difference_as_percent": 0.4}}}, "DD-RSH-CAM": {"method": {"name": "DD-RSH-CAM supercell at one k-point, with the atoms relaxed from where r²SCAN+rVV10 left them after a search in PBEsol, and corrected for its size, with r²SCAN+rVV10's changes of energy in a larger supercell of 114 atoms at four k-points", "program": "Our DFT code, after the semilocal runs in VASP 6.6.1, with our own scripts for the search, the relaxations and the size correction", "known_error": "As it's run here, against 31 measured levels of 4d and 5d metals on a site (21 in Si or Ge), this method was 0.17 eV off on average, or 13% of the gap (32% at worst), and mostly too high, where guessing mid-gap is 25% off. Any that it didn't find in the gap (6) count as at its edge. That passed our mark. It gave no value for 2 more. The tests of the method as it's run here weren't blind: the calculation, and our rules for which values count, were refined after results on those cases had been seen, though nothing was fitted to them."}, "values": {"host_band_gap_eV": 1.38, "stable_charges": [2, 1, 0, -1], "transition_levels": [{"charges": "+2/+1", "above_valence_band_eV": 0.12, "below_conduction_band_eV": 1.27}, {"charges": "+1/0", "above_valence_band_eV": 0.52, "below_conduction_band_eV": 0.86}, {"charges": "0/-1", "above_valence_band_eV": 0.99, "below_conduction_band_eV": 0.4}]}, "second_code": {"method": "For a random sample, VASP repeated this study in DD-RSH-CAM with its own PAW files, from the same structures of r²SCAN's, which it relaxed. It shares the host's gap, the step from the supercell's k-point to the valence-band top, the permittivity and r²SCAN's changes in a larger supercell. It tried only the spins that r²SCAN had, and made no search for a lower state.", "levels_above_valence_band": {"(+2/+1)": {"dft_eV": 0.12, "VASP_eV": 0.12, "difference_as_percent_of_the_gap": 0.5}, "(+1/0)": {"dft_eV": 0.52, "VASP_eV": 0.54, "difference_as_percent_of_the_gap": 1.3}, "(0/−1)": {"dft_eV": 0.99, "VASP_eV": 0.99, "difference_as_percent_of_the_gap": 0.2}}}}}, "formation_energy_from_the_elements_in_mid_gap": {"about": "The guest comes from its element at 0 K, and any atom that it replaces returns to its own, so no compound limits their chemical potentials. The Fermi level is in the middle of HSE06's gap, and each method has its own lowest charge there. The elements have r²SCAN's structures and magnetic orders in each method, but for weak moments and moves worth under 0.05 eV, and any change that r²SCAN found in a larger supercell is added in each. Unless it's noted otherwise, the r²SCAN and rev-vdW-DF2 values are VASP's, shifted by our DFT code's difference from it on single points in r²SCAN. The HSE06 value comes from the same code and supercells as its levels, with no dispersion forces. The rev-vdW-DF2 value comes from single points in VASP on r²SCAN's structures and spins, at each charge within 0.5 eV of the lowest in r²SCAN. HSE06's and rev-vdW-DF2's formation energies haven't been checked against measurements. HSE06's value rests on elemental Mo and Ru, and a hybrid is poorly suited to a metal with partly filled d bands.", "r²SCAN+rVV10": {"program": "VASP, shifted towards our DFT code", "charge": 0, "energy_eV": 2.33}, "HSE06": {"program": "our DFT code", "charge": 0, "energy_eV": 2.04, "by_charge_with_fermi_level_at_valence_band_top_eV": {"+2": 1.37, "+1": 1.53, "0": 2.04, "−1": 3.1}}, "rev-vdW-DF2": {"program": "VASP, shifted towards our DFT code", "charge": 0, "energy_eV": 2.28}, "agreement": {"on_the_sign": "they agree", "spread_eV": 0.29, "spread_as_percent_of_the_mean_size": 13}}, "explaining_quantities": {"about": "These are for the first supercell, and the charges that came out stable, except those whose energy is only an estimate. Each functional relaxes from the last one's structure, and stops once it's predicted to gain under 8 meV more (16 in r²SCAN, after its first step), so distances may be a few hundredths of an Å off its own minimum, or still the last one's. One k-point can split bonds that should be equal, by as much as 6% for a soft centre in a narrow gap, and so a splitting of that size doesn't show a real distortion. A guest's move off its site may be false too. Orbitals are Kohn–Sham ones at the supercell's one k-point, which misses the band edges, and count from that functional's own valence-band top with no correction for the cell's charge, so they aren't transition levels. The nearest atoms needn't all be bonded.", "host_band_edges_on_r²SCAN+rVV10's_structure_with_the_mean_potentials_aligned": {"r²SCAN+rVV10": {"valence_band_top_eV": 0.0, "conduction_band_bottom_eV": 0.98}, "HSE06": {"valence_band_top_eV": -0.24, "conduction_band_bottom_eV": 1.15}}, "host_static_permittivity_in_r²SCAN_principal_values": [6.8, 16.4, 16.4], "r²SCAN+rVV10": {"moments_and_shares": "within VASP's atomic spheres", "nearest_atoms_of_the_replaced_atom_Å": {"Se": [2.52, 2.52, 2.53, 2.53, 2.53, 2.53]}, "by_charge": {"+2": {"no_atom_moved_in_this_functional": true, "nearest_atoms_Å": {"Se": [2.49, 2.49, 2.5, 2.5, 2.5, 2.5]}, "guest_off_its_site_Å": 0.01, "largest_move_of_a_host_atom_Å": 0.04, "the_cell's_moment_μB": 0, "highest_filled_orbital": {"eV": -0.26, "percent_on_the_guest": 2}, "lowest_empty_orbital": {"eV": 0.08, "percent_on_the_guest": 23}}, "+1": {"no_atom_moved_in_this_functional": true, "nearest_atoms_Å": {"Se": [2.46, 2.46, 2.5, 2.5, 2.51, 2.51]}, "guest_off_its_site_Å": 0.15, "largest_move_of_a_host_atom_Å": 0.09, "the_cell's_moment_μB": 1, "moment_on_the_guest_μB": 0.3, "highest_filled_orbital": {"eV": -0.06, "percent_on_the_guest": 24}, "lowest_empty_orbital": {"eV": 0.44, "percent_on_the_guest": 25}}, "0": {"no_atom_moved_in_this_functional": true, "nearest_atoms_Å": {"Se": [2.43, 2.43, 2.51, 2.52, 2.52, 2.52]}, "guest_off_its_site_Å": 0.3, "largest_move_of_a_host_atom_Å": 0.16, "the_cell's_moment_μB": 0, "highest_filled_orbital": {"eV": 0.29, "percent_on_the_guest": 22}, "lowest_empty_orbital": {"eV": 0.97, "percent_on_the_guest": 24}}, "-1": {"no_atom_moved_in_this_functional": true, "nearest_atoms_Å": {"Se": [2.44, 2.44, 2.51, 2.51, 2.52, 2.52]}, "guest_off_its_site_Å": 0.3, "largest_move_of_a_host_atom_Å": 0.16, "the_cell's_moment_μB": 1, "moment_on_the_guest_μB": 0.28, "highest_filled_orbital": {"eV": 0.95, "percent_on_the_guest": 22}, "lowest_empty_orbital": {"eV": 1.25, "percent_on_the_guest": 12}}}}, "HSE06": {"moments_and_shares": "Hirshfeld's and Voronoi's, in our DFT code", "nearest_atoms_of_the_replaced_atom_Å": {"Se": [2.51, 2.51, 2.51, 2.51, 2.52, 2.52]}, "by_charge": {"+2": {"no_atom_moved_in_this_functional": true, "nearest_atoms_Å": {"Se": [2.48, 2.48, 2.48, 2.48, 2.49, 2.49]}, "guest_off_its_site_Å": 0.01, "largest_move_of_a_host_atom_Å": 0.04, "the_cell's_moment_μB": 0, "highest_filled_orbital": {"eV": -0.26, "percent_on_the_guest": 1}, "lowest_empty_orbital": {"eV": 0.39, "percent_on_the_guest": 18}}, "+1": {"no_atom_moved_in_this_functional": true, "nearest_atoms_Å": {"Se": [2.45, 2.45, 2.49, 2.49, 2.5, 2.5]}, "guest_off_its_site_Å": 0.15, "largest_move_of_a_host_atom_Å": 0.09, "the_cell's_moment_μB": 1, "moment_on_the_guest_μB": 0.27, "highest_filled_orbital": {"eV": -0.26, "percent_on_the_guest": 10}, "lowest_empty_orbital": {"eV": 0.81, "percent_on_the_guest": 19}}, "0": {"nearest_atoms_Å": {"Se": [2.41, 2.41, 2.5, 2.5, 2.51, 2.51]}, "guest_off_its_site_Å": 0.3, "largest_move_of_a_host_atom_Å": 0.16, "the_cell's_moment_μB": 0, "highest_filled_orbital": {"eV": 0.12, "percent_on_the_guest": 14}, "lowest_empty_orbital": {"eV": 1.4, "percent_on_the_guest": 18}}, "-1": {"nearest_atoms_Å": {"Se": [2.42, 2.42, 2.48, 2.48, 2.52, 2.52]}, "guest_off_its_site_Å": 0.31, "largest_move_of_a_host_atom_Å": 0.18, "the_cell's_moment_μB": 1, "moment_on_the_guest_μB": 0.25, "highest_filled_orbital": {"eV": 0.8, "percent_on_the_guest": 14}, "lowest_empty_orbital": {"eV": 1.69, "percent_on_the_guest": 0}}}}, "DD-RSH-CAM": {"moments_and_shares": "Hirshfeld's and Voronoi's, in our DFT code", "nearest_atoms_of_the_replaced_atom_Å": {"Se": [2.51, 2.51, 2.52, 2.52, 2.52, 2.52]}, "by_charge": {"+2": {"no_atom_moved_in_this_functional": true, "nearest_atoms_Å": {"Se": [2.48, 2.48, 2.48, 2.48, 2.49, 2.49]}, "guest_off_its_site_Å": 0.01, "largest_move_of_a_host_atom_Å": 0.04, "the_cell's_moment_μB": 0, "highest_filled_orbital": {"eV": -0.25, "percent_on_the_guest": 1}, "lowest_empty_orbital": {"eV": 0.4, "percent_on_the_guest": 17}}, "+1": {"no_atom_moved_in_this_functional": true, "nearest_atoms_Å": {"Se": [2.45, 2.45, 2.49, 2.49, 2.5, 2.5]}, "guest_off_its_site_Å": 0.15, "largest_move_of_a_host_atom_Å": 0.09, "the_cell's_moment_μB": 1, "moment_on_the_guest_μB": 0.31, "highest_filled_orbital": {"eV": -0.26, "percent_on_the_guest": 6}, "lowest_empty_orbital": {"eV": 0.82, "percent_on_the_guest": 18}}, "0": {"no_atom_moved_in_this_functional": true, "nearest_atoms_Å": {"Se": [2.41, 2.41, 2.5, 2.5, 2.51, 2.51]}, "guest_off_its_site_Å": 0.3, "largest_move_of_a_host_atom_Å": 0.16, "the_cell's_moment_μB": 0, "highest_filled_orbital": {"eV": 0.13, "percent_on_the_guest": 12}, "lowest_empty_orbital": {"eV": 1.37, "percent_on_the_guest": 18}}, "-1": {"nearest_atoms_Å": {"Se": [2.42, 2.42, 2.48, 2.48, 2.52, 2.52]}, "guest_off_its_site_Å": 0.29, "largest_move_of_a_host_atom_Å": 0.17, "the_cell's_moment_μB": 1, "moment_on_the_guest_μB": 0.3, "highest_filled_orbital": {"eV": 0.7, "percent_on_the_guest": 13}, "lowest_empty_orbital": {"eV": 1.68, "percent_on_the_guest": 5}}}}}, "structure": {"host": {"relaxed_in": "r²SCAN+rVV10", "relaxed_by": "our DFT code", "cell": {"a": 3.305, "c": 13.093}, "sites": [["Mo", "2c", "1/3", "2/3", 0.25], ["Se", "4f", "1/3", "2/3", 0.6234]], "starting_structure": "a calculated one from the Materials Project"}, "defect_in_r²SCAN+rVV10": {"supercell_vectors_Å": [[9.916, 0.0, 0.0], [4.958, 8.588, 0.0], [0.0, 0.0, 13.093]], "the_16_nearest_atoms_from_the_guest_by_charge_Å": {"+2": [["Se", -1.62, -0.94, -1.64], ["Se", -1.63, -0.95, 1.63], ["Se", 0.0, 1.89, 1.63], ["Se", 1.63, -0.95, -1.64], ["Se", 1.64, -0.95, 1.63], ["Se", 0.0, 1.89, -1.64], ["Mo", 3.3, 0.0, -0.01], ["Mo", 1.66, 2.86, -0.01], ["Mo", -3.3, 0.0, -0.01], ["Mo", -1.65, -2.87, -0.01], ["Mo", -1.67, 2.87, -0.01], ["Mo", 1.65, -2.88, -0.01], ["Se", -3.31, 1.91, 1.66], ["Se", 3.31, 1.91, 1.66], ["Se", -3.3, 1.91, -1.68], ["Se", 0.0, -3.82, 1.66]], "+1": [["Se", 0.01, 1.81, 1.67], ["Se", 0.01, 1.81, -1.67], ["Se", -1.58, -1.1, 1.6], ["Se", -1.58, -1.1, -1.6], ["Se", 1.59, -1.1, -1.6], ["Se", 1.59, -1.1, 1.6], ["Mo", -1.63, 2.73, 0.0], ["Mo", 1.65, 2.73, 0.0], ["Mo", -3.29, -0.15, 0.0], ["Mo", 3.3, -0.15, 0.0], ["Mo", -1.64, -3.08, 0.0], ["Mo", 1.65, -3.09, 0.0], ["Se", -3.28, 1.75, 1.66], ["Se", -3.28, 1.75, -1.66], ["Se", 3.31, 1.75, 1.66], ["Se", 3.31, 1.75, -1.66]], "0": [["Se", 0.01, 1.73, 1.71], ["Se", 0.01, 1.73, -1.71], ["Se", -1.52, -1.26, 1.56], ["Se", -1.52, -1.26, -1.56], ["Se", 1.53, -1.25, -1.56], ["Se", 1.53, -1.26, 1.56], ["Mo", -1.6, 2.61, 0.0], ["Mo", 1.62, 2.61, 0.0], ["Mo", 3.28, -0.3, 0.0], ["Mo", -3.28, -0.3, 0.0], ["Mo", -1.62, -3.29, 0.0], ["Mo", 1.63, -3.29, 0.0], ["Se", -3.26, 1.6, 1.65], ["Se", -3.27, 1.6, -1.65], ["Se", 3.29, 1.6, 1.65], ["Se", 3.29, 1.6, -1.65]], "-1": [["Se", 0.02, 1.73, 1.72], ["Se", 0.02, 1.73, -1.72], ["Se", -1.52, -1.24, -1.55], ["Se", -1.52, -1.25, 1.55], ["Se", 1.56, -1.23, -1.55], ["Se", 1.56, -1.23, 1.55], ["Mo", -1.6, 2.6, 0.0], ["Mo", 1.64, 2.59, 0.0], ["Mo", -3.32, -0.32, 0.0], ["Mo", 3.37, -0.33, 0.0], ["Mo", -1.61, -3.29, 0.0], ["Mo", 1.65, -3.28, 0.0], ["Se", -3.26, 1.6, 1.64], ["Se", -3.26, 1.59, -1.65], ["Se", 3.31, 1.59, 1.64], ["Se", 3.31, 1.59, -1.65]]}}}, "notes": {"on all the methods": ["Charges from +2 to −4 were calculated, in a supercell of 54 atoms whose images lie 9.9 Å apart. There, at one mean-value k-point, away from Γ, VASP relaxed 65 defect structures with PBEsol, and then, with r²SCAN+rVV10, the best at each charge that the defect held. A relaxation stops, often at its first step in the second functional, once it is predicted to gain under 4 meV more in the first or 8 meV in the second (16 after its first step), and that gain is counted. One that runs out of steps may have up to 50 meV left. The size correction (after Kumagai and Oba) uses a static permittivity of 6.8 to 16.4 by axis. That correction takes the crystal as uniform, and served for the search's comparisons of sites, structures and spins in PBEsol and r²SCAN+rVV10, and for relaxation energies. For the formation energies and levels it was then replaced, in each functional and supercell, by a like correction for a Gaussian charge in a stack of dielectric slabs, one for each layer, with 0.6 Å of vacuum between them and the same overall permittivities. That includes a dipole across the nearest gap between layers, whose size was matched to the far atoms' potentials. None of the tests against measurements used the slabs. Of the structures in PBEsol, 36 began from random distortions, at charges of +2, +1, 0, −1 and −2. Where PBEsol left other forms near the best there, the lowest few were relaxed in r²SCAN+rVV10 too. Last, one in PBEsol began from the best structure of a nearby charge. That stage found no clearly lower state that is counted.", "Only the nearest neighbours are listed, so longer bonds may be left out.", "Every value leaves out spin–orbit coupling, which in r²SCAN+rVV10 hardly changes the host's gap.", "The host was relaxed with its symmetry kept. On a coarser k-mesh that both codes took, VASP's gap with the supercell's PAW files differs from our DFT code's in HSE06 by −0.001 eV (−0.1%), and in DD-RSH-CAM by +0.014 eV (+1.0%).", "DD-RSH-CAM's share of exact exchange comes from the electronic permittivity in r²SCAN, and wasn't made self-consistent. Fitted to the screening in the random-phase approximation on r²SCAN's bands, its inverse range is 1.35 Å⁻¹.", "The search can still miss a lower structure. In 91 settled defects of a random sample, twelve further random starting structures at each charge that they held lowered the least energy at some Fermi level by over 0.1 eV in 11, in r²SCAN's first supercell. The median of those falls was 0.4 eV (17% of the gap), and the largest 1.9 eV. Counting unstable charges too, 27 of 424 states fell by over 0.1 eV. This record's values include no such further random structures.", "To scale any error here, 0.1 eV is 7.2% of this crystal's gap in HSE06. The tests and other runs of ours that the methods' notes cite mostly used earlier builds of the programs."], "on r²SCAN+rVV10": ["Aligned by the mean electrostatic potential, HSE06's valence-band top lies 0.24 eV below r²SCAN+rVV10's, and its conduction-band bottom 0.18 eV above r²SCAN+rVV10's, whose gap is 0.98 eV with the supercell's settings. Unless it is said below, a deep level stays put while those edges move, so its depth changes by that edge's shift.", "With r²SCAN+rVV10, VASP also relaxed the states that are stable or nearly so in a larger supercell, of 114 atoms whose images lie 14.4 Å apart, and corrected them likewise. That changed their energies by +0.09 eV at +2, +0.11 eV at +1, +0.13 eV at 0 and +0.07 eV at −1. In that cell they and the perfect crystal were last relaxed with four k-points in place of one, which by itself changed their energies by up to 0.03 eV. The results include those changes, while the structures and the relaxation that follows a capture are the first cell's. Any other charge takes the change of the nearest one that was repeated. Counting from the valence-band top, the first cell alone gave (+2/+1) at 0.26 eV; (+1/0) at 0.63 eV; (0/−1) at 1.23 eV. A still larger cell might move the formation energy by up to as much again, either way.", "Where one more hole or electron leaves the structure and the other spins much as they were, the number of such carriers that are taken to move with their band edge grows by at most one, and beyond the stable charges it doesn't fall. ", "At a charge of −1, with one unpaired electron and 70% of the atoms' spin on two Mo and one Ru, it has 6 Se at 2.44 to 2.52 Å, where Mo had 6 Se at 2.53 Å, and lies 0.3 Å off the site. At a charge of 0, it has 6 Se at 2.43 to 2.52 Å, where Mo had 6 Se at 2.53 Å, and lies 0.3 Å off the site. At a charge of +1, with one unpaired electron and 76% of the atoms' spin on two Mo and one Ru, it has 6 Se at 2.46 to 2.51 Å, where Mo had 6 Se at 2.53 Å. At a charge of +2, it has 6 Se at 2.50 Å, where Mo had 6 Se at 2.53 Å.", "At a charge of +1 the defect can capture an electron from the conduction-band bottom, which frees 0.74 eV. The atoms then move, by 2.5 amu^½ Å in mass-weighted distance, and give 0.14 eV to phonons, so the emission peaks at 0.59 eV. By the forces that set off that motion, the phonons' mean energy is 20 meV, and so the Huang–Rhys factor is 7.0. That makes the band 0.13 eV wide at half its height in the cold, and 0.21 eV at 300 K. The two states' parabolas cross 0.62 eV up, which is the classical barrier to capture without light. Any error in HSE06's gap passes into these energies. Stiff modes rule the phonons' mean energy, so the Huang–Rhys factor is a lower bound. This isn't the light of a transition within Ru's own d or f shells, which wasn't calculated. In our tests of an earlier version of this method in GaN, emission peaks were 0.15 to 0.9 eV too low, or 4 to 26% of its gap.", "Each layer's mean position in its plane was held, since in a supercell one defect can make whole layers slide, as it couldn't in a large crystal. Where Ru has a partly filled d or f shell, its levels are less sure, since r²SCAN misplaces such a shell. That near the valence-band top, and at so high a charge, (+2/+1) may not lie in the gap at all, given the error of the correction for the cell's size.", "At a charge of −2, where it isn't stable, the last carriers may be the band's own, which only so small a cell holds near the defect.", "The chemical potentials rest on energies at 0 K in r²SCAN+rVV10, by our DFT code, of the elements, the host and any competing phases, each relaxed within its symmetry and searched for lower magnetic states in small cells. Those phases were picked from lists of known and predicted crystals by earlier calculations and learned potentials' estimates, so one may have been missed. Unmeasured cells that seem to be only the host with a little of the guest weren't counted.", "The formation energy depends only on the difference between the two chemical potentials, and other pairs may give the same."], "on HSE06": ["Our DFT code then relaxed the perfect cell and six of the defect's structures in HSE06, on the same lattice but without dispersion forces. The perfect cell's atoms moved by up to 0.02 Å, which gained 0.16 eV, and the defect's structures were given the same moves beforehand. The valence-band top and the gap of 1.41 eV are HSE06's by our DFT code for the crystal's own cell, whose atoms were relaxed likewise, but on a k-mesh and with its symmetry kept. That widened the gap by 0.02 eV.", "At each structure's end our DFT code searched for a lower electronic state, with the net spin free. The atoms were held in that search, so it can miss a state that is lower only once they have moved. At a charge of −2 the state that counts is that search's, with opposed moments and no net spin, and lies 0.08 eV below the state with no net spin from which the search began, which is part of its gain on relaxing.", "With r²SCAN+rVV10, VASP also relaxed the states that are stable or nearly so in a larger supercell, of 114 atoms whose images lie 14.4 Å apart, and corrected them likewise. That changed their energies by +0.09 eV at +2, +0.11 eV at +1, +0.13 eV at 0 and +0.07 eV at −1. In that cell they and the perfect crystal were last relaxed with four k-points in place of one, which by itself changed their energies by up to 0.03 eV. HSE06 wasn't run in that cell, and its energies at those charges are given the same changes. Any other charge takes the change of the nearest one that was repeated.", "As the Fermi level rises through the gap, the defect's charge goes from +2 to +1, then 0, then −1. (+2/+1) lies 0.15 eV above the valence-band top and 1.26 eV below the conduction-band bottom. (+1/0) lies 0.52 eV above the valence-band top and 0.90 eV below the conduction-band bottom. (0/−1) lies 1.06 eV above the valence-band top and 0.35 eV below the conduction-band bottom.", "Counting from the valence-band top, the study from r²SCAN+rVV10's energies, in HSE06's gap of 1.39 eV on r²SCAN's structure, has (+2/+1) at 0.28 eV; (+1/0) at 0.66 eV; (0/−1) at 1.17 eV.", "At a charge of −1, with one unpaired electron and 65% of the atoms' spin on three Mo, it has 6 Se at 2.42 to 2.52 Å, where Mo had 6 Se at 2.51 Å, and lies 0.3 Å off the site. At a charge of 0, it has 6 Se at 2.41 to 2.51 Å, where Mo had 6 Se at 2.51 Å, and lies 0.3 Å off the site. At a charge of +1, with one unpaired electron and 70% of the atoms' spin on two Mo and one Ru, it has 6 Se at 2.45 to 2.50 Å, where Mo had 6 Se at 2.51 Å. At a charge of +2, it has 6 Se at 2.48 Å, where Mo had 6 Se at 2.51 Å.", "The defect's own relaxation in HSE06 gained 0.00 eV at +2, 0.00 eV at +1, 0.00 eV at 0, 0.04 eV at −1 and 0.09 eV at −2.", "At a charge of +1 the defect can capture an electron from the conduction-band bottom, which frees 0.90 eV. The atoms then move, by 2.6 amu^½ Å in mass-weighted distance, and give 0.19 eV to phonons, so the emission peaks at 0.70 eV. By the forces that set off that motion, the phonons' mean energy is 20 meV, and so the Huang–Rhys factor is 9.7. That makes the band 0.15 eV wide at half its height in the cold, and 0.24 eV at 300 K. The two states' parabolas cross 0.64 eV up, which is the classical barrier to capture without light. Any error in HSE06's gap passes into these energies. Stiff modes rule the phonons' mean energy, so the Huang–Rhys factor is a lower bound. This isn't the light of a transition within Ru's own d or f shells, which wasn't calculated. This hybrid's light, as it's calculated here, wasn't checked against measurement.", "Each layer's mean position in its plane was held, since in a supercell one defect can make whole layers slide, as it couldn't in a large crystal. Where Ru has a partly filled d or f shell, its levels are less sure, since its starting structures and spins come from semilocal functionals, and a hybrid too can misplace such a shell. That near the valence-band top, and at so high a charge, (+2/+1) may not lie in the gap at all, given the error of the correction for the cell's size."], "on DD-RSH-CAM": ["Our DFT code then relaxed the perfect cell and six of the defect's structures in DD-RSH-CAM, on the same lattice but without dispersion forces. The perfect cell's atoms moved by up to 0.02 Å, which gained 0.14 eV, and the defect's structures were given the same moves beforehand. The valence-band top and the gap of 1.38 eV are DD-RSH-CAM's by our DFT code for the crystal's own cell, whose atoms were relaxed likewise, but on a k-mesh and with its symmetry kept. That widened the gap by 0.02 eV. DD-RSH-CAM's share of exact exchange falls from 100% at short range to 8% at long range, which is the inverse of the crystal's electronic permittivity, and is half way between at 0.4 Å. Where a band edge is made of d levels whose shell isn't full, DD-RSH-CAM's gap can be far too wide: by 1 to 3 eV in the monoxides from MnO to NiO (Liu et al., 2020, J. Phys.: Condens. Matter 32, 015502). In our tests it is 0.7 eV too wide in TiO₂, whose shell is empty, and in LiCoO₂, whose cobalt has no moment, it is 6.5 eV where HSE06 gives 4.2.", "At each structure's end our DFT code searched for a lower electronic state, with the net spin free. The atoms were held in that search, so it can miss a state that is lower only once they have moved. At a charge of 0 that search didn't finish. At a charge of −2 the state that counts is that search's, with opposed moments and no net spin, and lies 0.11 eV below the state with no net spin from which the search began, which is part of its gain on relaxing.", "With r²SCAN+rVV10, VASP also relaxed the states that are stable or nearly so in a larger supercell, of 114 atoms whose images lie 14.4 Å apart, and corrected them likewise. That changed their energies by +0.09 eV at +2, +0.11 eV at +1, +0.13 eV at 0 and +0.07 eV at −1. In that cell they and the perfect crystal were last relaxed with four k-points in place of one, which by itself changed their energies by up to 0.03 eV. DD-RSH-CAM wasn't run in that cell, and its energies at those charges are given the same changes. Any other charge takes the change of the nearest one that was repeated.", "As the Fermi level rises through the gap, the defect's charge goes from +2 to +1, then 0, then −1. (+2/+1) lies 0.12 eV above the valence-band top and 1.27 eV below the conduction-band bottom. (+1/0) lies 0.52 eV above the valence-band top and 0.86 eV below the conduction-band bottom. (0/−1) lies 0.99 eV above the valence-band top and 0.40 eV below the conduction-band bottom.", "Counting from the valence-band top, the study from r²SCAN+rVV10's energies, in HSE06's gap of 1.4 eV, has (+2/+1) at 0.28 eV; (+1/0) at 0.66 eV; (0/−1) at 1.17 eV. That puts (+2/+1) 1.12 eV, (+1/0) 0.74 eV and (0/−1) 0.22 eV below HSE06's conduction-band bottom.", "At a charge of −1, with one unpaired electron and 78% of the atoms' spin on three Mo and one Ru, it has 6 Se at 2.42 to 2.52 Å, where Mo had 6 Se at 2.51 Å, and lies 0.3 Å off the site. At a charge of 0, it has 6 Se at 2.41 to 2.51 Å, where Mo had 6 Se at 2.51 Å, and lies 0.3 Å off the site. At a charge of +1, with one unpaired electron and 69% of the atoms' spin on two Mo and one Ru, it has 6 Se at 2.45 to 2.50 Å, where Mo had 6 Se at 2.51 Å. At a charge of +2, it has 6 Se at 2.48 Å, where Mo had 6 Se at 2.51 Å.", "The defect's own relaxation in DD-RSH-CAM gained 0.00 eV at +2, 0.00 eV at +1, 0.00 eV at 0, 0.04 eV at −1 and 0.12 eV at −2.", "At a charge of +1 the defect can capture an electron from the conduction-band bottom, which frees 0.86 eV. The atoms then move, by 2.5 amu^½ Å in mass-weighted distance, and give 0.18 eV to phonons, so the emission peaks at 0.68 eV. By the forces that set off that motion, the phonons' mean energy is 20 meV, and so the Huang–Rhys factor is 9.0. That makes the band 0.14 eV wide at half its height in the cold, and 0.23 eV at 300 K. The two states' parabolas cross 0.65 eV up, which is the classical barrier to capture without light. Any error in DD-RSH-CAM's gap passes into these energies. Stiff modes rule the phonons' mean energy, so the Huang–Rhys factor is a lower bound. This isn't the light of a transition within Ru's own d or f shells, which wasn't calculated. This hybrid's light, as it's calculated here, wasn't checked against measurement.", "Each layer's mean position in its plane was held, since in a supercell one defect can make whole layers slide, as it couldn't in a large crystal. Where Ru has a partly filled d or f shell, its levels are less sure, since its starting structures and spins come from semilocal functionals, and a hybrid too can misplace such a shell. That near the valence-band top, and at so high a charge, (+2/+1) may not lie in the gap at all, given the error of the correction for the cell's size."]}, "run_times": ["HSE06 single point, with a search for lower states, in our DFT code, 2 runs (54 atoms): 262 to 1,041 s each on 8 vCPUs (AMD EPYC, Intel Xeon).", "HSE06 relaxation, with a search for lower states, in our DFT code, 7 runs (54 atoms): 753 to 3,016 s each on 8 vCPUs (AMD EPYC, Intel Xeon).", "HSE06 band edges of the host in our DFT code, 2 runs (6 atoms): 7 to 11 s each on 16 vCPUs (Intel Xeon).", "HSE06 relaxation of the host's own cell in our DFT code (6 atoms): 10 s on 8 vCPUs (AMD EPYC).", "DD-RSH-CAM single point, with a search for lower states, in our DFT code, 2 runs (54 atoms): 504 to 1,826 s each on 8 vCPUs (Intel Xeon).", "DD-RSH-CAM relaxation, with a search for lower states, in our DFT code, 7 runs (54 atoms): 668 to 13,287 s each on 8 vCPUs (AMD EPYC, Intel Xeon).", "DD-RSH-CAM band edges of the host in our DFT code, 2 runs (6 atoms): 12 to 14 s each on 16 vCPUs (Intel Xeon).", "DD-RSH-CAM relaxation of the host's own cell in our DFT code (6 atoms): 13 s on 8 vCPUs (AMD EPYC).", "HSE06 single point of a reference in our DFT code, 2 runs (1 to 2 atoms): 25 to 35 s each on 8 vCPUs (AMD EPYC).", "r²SCAN+rVV10 single point, with a search for lower states, in our DFT code, 5 runs (54 atoms): 124 to 507 s each on 8 vCPUs (AMD EPYC, Intel Xeon).", "r²SCAN+rVV10 single point of a reference in our DFT code, 2 runs (1 to 2 atoms): 4 s each on 8 vCPUs (AMD EPYC).", "G₀W₀ of the host in our DFT code (6 atoms): 16 s on 16 vCPUs (AMD EPYC).", "G₀W₀ of a doped supercell in our DFT code, 2 runs (54 atoms): 86 to 101 s each on 16 vCPUs (Intel Xeon)."]}